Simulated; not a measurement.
{"formula": "Mg2Ag2Au5", "space_group": "P-1", "property": "relaxed structure and formation energy", "method": {"name": "r²SCAN", "program": "dft", "known_error": "On alloys and other crystals with few anions or none in our tests, it missed measured formation enthalpies by 0.05 eV per atom and volumes by 1.5% on average. Its competing phases and elements may have used any of our builds. Put on one zero, their energies agreed within 0.13 meV per atom in nine of ten, but about one magnetic run in fifty ended in another state."}, "notes": ["A learned potential took the relaxation's first steps, and DFT finished it. No distortion of lower symmetry was looked for, except any that an order of spins or orbitals brings, so the crystal may be unstable against one.", "The values with spin–orbit coupling rest on a further run, with no atom moved. All the others leave it out.", "The hull is built from a list of measured and predicted phases of these elements, in the same method. Most of those were relaxed by a learned potential and then loosely by DFT, which in a few left the potential's cell as it was.", "In our tests the cohesive energies of 22 transition metals missed by 0.4 eV per atom on average, and a compound carries its elements' errors in proportion.", "The states at the Fermi level are averaged over about 0.1 eV.", "A label such as Au1 counts that element's sites, in the structure's order.", "The formation energy is relative to hcp Mg, fcc Ag and fcc Au.", "Our list of phases has no other structure of this formula, so none was compared."], "values": {"formation_energy_eV_per_atom": -0.299, "energy_above_hull_meV_per_atom": 44, "cohesive_energy_eV_per_atom": 3.22, "band_gap_eV": 0.0, "states_at_fermi_level_per_eV_per_atom": 0.26, "unenhanced_sommerfeld_coefficient_mJ_per_K2_per_mol_of_atoms": 0.62, "density_g_per_cm3": 13.25, "volume_Å3_per_atom": 17.4, "magnetic_order": "none", "formation_energy_with_spin_orbit_eV_per_atom": -0.303, "band_gap_with_spin_orbit_eV": 0.0, "states_at_fermi_level_with_spin_orbit_per_eV_per_atom": 0.27, "dimensions_of_bonding": 3, "is_polar": false, "nearest_neighbours_Å": {"Mg–Au": 2.8, "Au–Au": 2.83, "Ag–Ag": 2.84}, "neighbours": {"Mg": "8 Au at 2.80 to 2.97 Å, 3 Ag (1 at 2.87, 1 at 2.90 and 1 at 2.93 Å) and 1 Mg at 3.08 Å [cuboctahedron]", "Ag": "2 Ag at 2.84 and 2.92 Å, 3 Mg (1 at 2.87, 1 at 2.90 and 1 at 2.93 Å) and 7 Au at 2.87 to 2.95 Å [cuboctahedron]", "Au1": "6 Au (2 at 2.83, 2 at 2.89 and 2 at 3.00 Å), 2 Ag at 2.92 Å and 4 Mg (2 at 2.96 and 2 at 2.97 Å) [cuboctahedron]", "Au2": "3 Mg (1 at 2.80, 1 at 2.87 and 1 at 2.89 Å), 4 Ag at 2.87 to 2.93 Å and 5 Au at 2.89 to 2.99 Å [cuboctahedron]", "Au3": "3 Mg (1 at 2.82, 1 at 2.88 and 1 at 2.92 Å), 7 Au at 2.83 to 3.01 Å and 2 Ag at 2.90 and 2.95 Å [cuboctahedron]"}, "lowest_mixture_of_other_formulas": [{"formula": "MgAu3", "space_group": "Cmcm", "share_of_atoms": 0.395, "formation_energy_eV_per_atom": -0.408, "structure_is_from": "the Materials Project"}, {"formula": "Mg2Au3", "space_group": "I4/mmm", "share_of_atoms": 0.309, "formation_energy_eV_per_atom": -0.533, "structure_is_from": "Alexandria"}, {"formula": "Ag3Au", "space_group": "Pm-3m", "share_of_atoms": 0.296, "formation_energy_eV_per_atom": -0.059, "structure_is_from": "the Materials Project"}], "energy_above_that_mixture_meV_per_atom": 44}, "structure": {"cell": {"a": 4.996, "b": 5.064, "c": 6.528, "alpha": 74.79, "beta": 82.95, "gamma": 80.38}, "sites": [["Mg", "2i", 0.1269, 0.5558, 0.7682], ["Ag", "2i", 0.2274, 0.1065, 0.5567], ["Au", "1a", 0, 0, 0], ["Au", "2i", 0.3209, 0.6634, 0.338], ["Au", "2i", 0.424, 0.2317, 0.1098]], "relaxed_in": "r²SCAN", "before_relaxation": {"source": "a calculated one from the Alexandria database", "space_group": "P-1", "cell": {"a": 5.073, "b": 5.104, "c": 6.578, "alpha": 74.76, "beta": 83.07, "gamma": 79.59}, "sites": [["Mg", "2i", 0.1257, 0.5574, 0.7669], ["Ag", "2i", 0.2257, 0.1068, 0.5563], ["Au", "1a", 0, 0, 0], ["Au", "2i", 0.3235, 0.662, 0.3359], ["Au", "2i", 0.426, 0.2301, 0.1087]]}}, "notes_on_the_results": {"notes": ["No lower state came from starting with parallel spins."]}, "run_times": {"relaxation_and_ground_state": ["The learned potential PET-MAD, first guess at the structure, which DFT may not use (9 atoms): 14 s on 4 vCPUs (AMD EPYC).", "r²SCAN single point, 2 runs (9 atoms): 30 s (224 k-points, light settings) and 33 s (72 k-points, spin-polarised) on 4 vCPUs (AMD EPYC).", "r²SCAN single point, 3 runs (9 atoms): from 11 s (224 k-points, spin-polarised, light settings) to 23 s (600 k-points) on 16 vCPUs (AMD EPYC), summing to 48 s.", "r²SCAN relaxation, 2 runs (9 atoms, 5 steps): 15 s (270 k-points) and 34 s (600 k-points) on 16 vCPUs (AMD EPYC).", "r²SCAN single point with band energies (9 atoms, 300 k-points, bands at 764 k-points): 28 s on 16 vCPUs (AMD EPYC).", "r²SCAN single point with density of states (9 atoms, 120 k-points, 960-point k-mesh for the density of states): 13 s on 16 vCPUs (AMD EPYC).", "r²SCAN+SOC single point with density of states (9 atoms, 120 k-points, 960-point k-mesh for the density of states): 69 s on 16 vCPUs (AMD EPYC).", "Together these used 60 vCPU-minutes."]}}